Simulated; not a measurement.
{"formula": "Rb2S5", "space_group": "P2_12_12_1", "property": "effective masses", "method": {"name": "r²SCAN+rVV10 without spin–orbit coupling or phonons, as the bare bands' conductivity masses, averaged over each edge's carriers at 300 K", "program": "The DFT code and BoltzTraP2 26.3.1", "known_error": "We have no test on bands as narrow as its holes', whose masses depend strongly on the functional, and whose real carriers often hop as small polarons, while in our tests the electrons' masses of 12 semiconductors were 8% off HSE06's."}, "notes": ["A carrier's mass is the harmonic mean over directions.", "The distance to the next band is the least at one k-point, among the states within 0.1 eV of the edge.", "Spin–orbit coupling splits a degenerate valence top, and can make the holes' density-of-states mass lighter.", "Coordinates of k are in the reciprocal axes of the conventional cell.", "The remaining notes are on the crystal's structure and ground state.", "The gap in r²SCAN+rVV10 is typically 20 to 30% too narrow, by our tests."], "caution": "The crystal's structure or ground state is in some doubt; see the notes after the results.", "values": {"electron_mass_mₑ": 1.9, "electron_masses_by_direction_mₑ": {"along c": 1.1, "along a": 2.5, "along b": 3.3}, "electron_density_of_states_mass_mₑ": 2.8, "effective_density_of_conduction_states_at_300_K_per_cm3": 1.1e+20, "conduction_bottom_at": "near k = (0, 0.19, 0)", "distance_to_the_next_conduction_band_eV": 0.0, "hole_mass_mₑ": 6.1, "hole_masses_by_direction_mₑ": {"along a": 3.9, "along b": 4.9, "along c": 35}, "hole_density_of_states_mass_mₑ": 7.0, "effective_density_of_valence_states_at_300_K_per_cm3": 4.7e+20, "valence_top_at": "zone-boundary point k = (0, 0.5, 0)", "distance_to_the_next_valence_band_eV": 0.0}, "structure": {"cell": {"a": 6.55, "b": 6.832, "c": 17.377}, "sites": [["Rb", "4a", 0.0782, 0.2528, 0.1609], ["Rb", "4a", 0.1113, 0.419, 0.5151], ["S", "4a", 0.0499, 0.7564, 0.1574], ["S", "4a", 0.0584, 0.6123, 0.8043], ["S", "4a", 0.071, 0.3705, 0.8771], ["S", "4a", 0.0883, 0.9211, 0.5233], ["S", "4a", 0.2499, 0.8287, 0.8487]], "relaxed_in": "r²SCAN+rVV10", "starting_structure": "a calculated one from the Materials Project"}, "ground_state": {"method": "r²SCAN+rVV10", "program": "dft", "energy_above_hull_meV_per_atom": 0, "magnetic_order": "none"}, "notes_on_the_results": {"notes": ["Two bands meet at the valence top, to within 5 meV.", "The remaining notes are on the crystal's structure and ground state.", "The crystal's relaxation moved far from the starting structure.", "Learned potentials relaxed some other structures of this formula and put them higher, and DFT didn't calculate them, so one may still be lower."]}, "run_times": {"this_property": ["r²SCAN+rVV10 single point with band energies, 6 runs (28 atoms, 12 k-points): from 16 s (bands at 22 k-points) to 2.3 min (bands at 320 k-points) on 16 vCPUs (AMD EPYC), summing to 7.0 min.", "r²SCAN+rVV10 single point with band energies (28 atoms, 12 k-points, bands at 2 k-points): 23 s on 4 vCPUs (AMD EPYC).", "BoltzTraP2, band interpolation and Boltzmann transport (28 atoms, 12 bands, 451 irreducible k-points): 9 s on 4 vCPUs (Intel Xeon).", "Together these used 1.9 vCPU-hours."]}}